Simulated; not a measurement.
{"formula": "ScHf3S6", "space_group": "C2/m", "property": "electric field gradients and quadrupole couplings", "method": {"name": "r²SCAN", "program": "dft", "known_error": "In our tests on 74 crystals, 83 quadrupole couplings of various elements lay typically 10% from the measured ones, and within 25% four times in five, though small ones can be far off."}, "notes": ["The gradients are for atoms at rest. Vzz is the tensor's principal value of largest size. A coupling is the size of eQVzz/h, for the isotope's tabulated quadrupole moment Q (Stone, IAEA, INDC(NDS)-0833, 2021). A site's number counts its element's sites in the structure's order.", "Spin–orbit coupling is left out, which can move the gradients at and beside Hf. In our tests it moved some heavy elements' by next to nothing, and Bi's in Bi₂Se₃ by over half."], "structure": {"cell": {"a": 6.294, "b": 10.787, "c": 6.261, "beta": 109.59}, "sites": [["Sc", "2a", 0, 0, 0], ["Hf", "2d", 0, 0.5, 0.5], ["Hf", "4g", 0, 0.328, 0], ["S", "4i", 0.2533, 0, 0.7522], ["S", "8j", 0.2474, 0.3322, 0.7434]], "relaxed_in": "r²SCAN", "starting_structure": "a calculated one, made by putting other elements into a structure from the Materials Project or the Crystallography Open Database and relaxing it with the learned potential PET-OMat"}, "values": {"sites": {"Sc": {"Vzz_1e21_V_per_m2": 2.24, "asymmetry": 0.08, "Vzz_axis": "towards a neighbouring S", "isotope": "45Sc", "quadrupole_coupling_size_MHz": 11.9, "highest_NQR_line_MHz": 2.55}, "Hf1": {"Vzz_1e21_V_per_m2": 6.35, "asymmetry": 0.09, "isotope": "177Hf", "quadrupole_coupling_size_MHz": 517, "highest_NQR_line_MHz": 111}, "Hf2": {"Vzz_1e21_V_per_m2": 3.21, "asymmetry": 0.69, "isotope": "177Hf", "quadrupole_coupling_size_MHz": 262, "highest_NQR_line_MHz": 53.2}, "S1": {"Vzz_1e21_V_per_m2": 1.1, "asymmetry": 0.62, "isotope": "33S", "quadrupole_coupling_size_MHz": 1.85, "highest_NQR_line_MHz": 0.982}, "S2": {"Vzz_1e21_V_per_m2": -1.39, "asymmetry": 0.42, "isotope": "33S", "quadrupole_coupling_size_MHz": 2.33, "highest_NQR_line_MHz": 1.2}}}, "ground_state": {"method": "r²SCAN", "program": "dft", "energy_above_hull_meV_per_atom": 16, "magnetic_order": "none"}, "notes_on_the_results": {"notes": ["At Hf1, Hf2, S1 and S2, a coarser mesh of k-points may change the gradient by up to a quarter, or by 0.04 × 10²¹ V/m² where it is small."]}, "run_times": {"this_property": ["r²SCAN single point with electric field gradients, 2 runs (10 atoms): 25 s (10×10×10 k-mesh) and 39 s (13×13×13 k-mesh) on 16 vCPUs (AMD EPYC)."]}}